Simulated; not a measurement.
{"formula": "Mo2SeS3", "space_group": "P3m1", "property": "point defect", "of": {"defect": "Re on Mo's site", "site": ["Mo", "1b", "1/3", "2/3", 0.4899]}, "method": {"name": "r²SCAN+rVV10 supercell at one k-point, searched from several starting structures in PBEsol, corrected for its size, and set against HSE06's band edges", "program": "VASP 6.6.1, with our DFT code for the band edges and the permittivity, and pydefect 0.10.1 for the correction", "known_error": "Twenty donors' levels were 0.15 eV from measured ones on average, but the seven deeper than 0.1 eV were 0.4 off and the worst 1.4; formation energies were 0.5 eV off for Schottky and Frenkel pairs, nearly all in halides, and a like calculation of neutral oxygen vacancies was 0.8 eV off."}, "notes": ["Charges from +3 to −1 were calculated, in a supercell of 54 atoms whose images lie 9.6 Å apart. There, at one mean-value k-point, away from Γ, VASP relaxed 16 defect structures with PBEsol, and then, with r²SCAN+rVV10, the best at each charge that the defect held. A relaxation stops, often at its first step in the second functional, once it is predicted to gain under 4 meV more in the first or 8 meV in the second, and that gain is counted. One that runs out of steps may have up to 50 meV left. The size correction (after Kumagai and Oba) uses a static permittivity of 6.1 to 15.4 by axis. Of two sites it is on the one that is lowest at a charge of +3, by 0.08 eV in PBEsol. Its other charges were started only there, and on another site its levels may differ.", "Where Re has a partly filled d or f shell, its levels are less sure, since r²SCAN misplaces such a shell."], "caution": "Some of these results are doubtful; see the notes after them.", "values": {"host_band_gap_eV": 1.17, "stable_charges": [1, 0], "further_charges_may_be_stable": true, "transition_levels": [{"charges": "+1/0", "above_valence_band_eV": null, "below_conduction_band_eV": null}], "formation_energy_with_fermi_level_at_valence_band_top_eV": {"+1": -0.09, "0": null, "-1": 2.57}, "formation_energy_with_fermi_level_in_mid_gap_eV": 0.49, "growth_for_these_energies": {"favours_the_defect": "most", "chemical_potentials_from_elements_at_0_K_eV": {"Re": -0.23, "Mo": -1.11}, "in_equilibrium_with": ["the phases into which the crystal would decompose, in its place", "solid MoS₂ from the Materials Project", "solid Re₂Se₃S from OQMD"]}, "unpaired_electrons": {"+1": 0, "0": 1}}, "structure": {"cell": {"a": 3.205, "c": 12.595}, "sites": [["Mo", "1a", 0, 0, 0], ["Mo", "1b", "1/3", "2/3", 0.4899], ["Se", "1a", 0, 0, 0.6252], ["S", "1a", 0, 0, 0.3682], ["S", "1b", "1/3", "2/3", 0.1228], ["S", "1b", "1/3", "2/3", 0.8773]], "relaxed_in": "r²SCAN+rVV10", "starting_structure": "a calculated one from the Materials Project"}, "ground_state": {"method": "r²SCAN+rVV10", "program": "our DFT code", "energy_above_hull_meV_per_atom": 7, "magnetic_order": "none"}, "notes_on_the_results": {"notes": ["Aligned by the mean electrostatic potential, HSE06's valence-band top lies 0.26 eV below r²SCAN+rVV10's, and its conduction-band bottom 0.08 eV above r²SCAN+rVV10's, whose gap is 0.83 eV with the supercell's settings. Unless it is said below, a deep level stays put while those edges move, so its depth changes by that edge's shift.", "It isn't known whether the defect can turn negative.", "At a charge of +1, it has 3 S at 2.38 Å and 3 Se at 2.50 Å, where Mo had 3 S at 2.40 Å and 3 Se at 2.52 Å. At a charge of 0 the defect has the localised electron. 32% of its orbital is on one Re, with 35% in all on three Mo, up to 5.5 Å away. The Re's 3 bonds to S, of 2.38 Å, change by between −0.03 and +0.01 Å, and its 3 bonds to Se, of 2.50 Å, change by between −0.03 and +0.02 Å.", "These energies put the crystal 7 meV per atom above its competing phases of other formulas, which is within the functional's error, so it is taken as level with them, which narrows the chemical potentials' range or fixes them.", "The following capture's numbers are only for information, and aren't settled, since the energy of one of its two charges isn't. At a charge of 0 the defect can capture a hole from the valence-band top, which frees 1.00 eV. The atoms then move, by 2.5 amu^½ Å in mass-weighted distance, and give 0.18 eV to phonons, so the emission peaks at 0.82 eV. By the forces that set off that motion, the phonons' mean energy is 22 meV, and so the Huang–Rhys factor is 7.9. That makes the band 0.15 eV wide at half its height in the cold, and 0.23 eV at 300 K. The two states' parabolas cross 0.96 eV up, which is the classical barrier to capture without light. Any error in HSE06's gap passes into these energies.", "At a charge of 0 the electron is loosely trapped. In our tests such ones came out up to 1.1 eV deeper than in HSE06, so that charge's energy and levels aren't settled.", "These numbers aren't settled, and are only for information. With the Fermi level at the valence-band top, the formation energy came out at 0.91 eV at a charge of 0. A localised carrier's energy is from an orbital of the distorted cell without it, and moves with its band edge from r²SCAN to HSE06. Counted from the valence-band top, the runs put the level (+1/0) at 1.00 eV.", "With the Fermi level less than 0.09 eV above the valence-band top its energy is below zero, so it would form until it had pushed the Fermi level back.", "At a charge of −1, where it isn't stable, the last carriers may be the band's own, which only so small a cell holds near the defect. Only the nearest neighbours are listed, so longer bonds may be left out.", "The remaining notes are on the crystal's structure and ground state.", "An estimate puts this formula's other structure higher. It rests on a stored DFT result in our DFT code's r²SCAN, shifted by a fit to the scale of our DFT code's r²SCAN+rVV10. Only the shift depends on a structure that a learned potential relaxed.", "At its size, the gap in r²SCAN+rVV10 is typically 20 to 40% too narrow, by our tests, and can be under half the real one."]}, "run_times": {"this_property": ["Our DFT code, r²SCAN single point, 2 runs (6 atoms): 5 s (98 k-points) and 9 s (432 k-points) on 4 vCPUs (Intel Xeon).", "Our DFT code, r²SCAN single point with band energies, 3 runs (6 atoms, 225 k-points): from 6 s (bands at 4 k-points) to 17 s (bands at 179 k-points) on 4 vCPUs, summing to 31 s.", "Our DFT code, HSE06 single point with band energies (6 atoms, 225 k-points, bands at 2 k-points): 55 s on 16 vCPUs (AMD EPYC).", "Our DFT code, HSE06 single point (6 atoms, 225 k-points): 40 s on 16 vCPUs (AMD EPYC).", "Our DFT code, r²SCAN DFPT Γ-point phonons, permittivity and Born charges with their ground state (6 atoms, 225 k-points, 225-point k-mesh for the density and further k-points of its own for the field's response): 19 s on 16 vCPUs (AMD EPYC).", "pydefect, finite-size charge corrections, 22 runs: 2 to 5 s each on 4 vCPUs (AMD EPYC), summing to 59 s.", "Its runs, timed or not, include those on the perfect crystal, and any on an element, but not those behind its hull of competing phases."]}}